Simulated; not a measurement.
{"material": "amorphous In₅₉Ga₂₂Al₁₉ oxide", "nominal_atomic_percent": {"Al": 7.6, "Ga": 8.8, "In": 23.6, "O": 60.0}, "how_its_cells_were_made": "The learned potential PET-MAD-S 1.6 cooled 6 melts of about 100 atoms (starting temperature 3500 to 4000 K) at 76 to 87 K/ps, with its pressure corrected to DFT's, to 45% of their starting temperature, and then to 300 K in a few ps. VASP, in r²SCAN+rVV10 without spin, then relaxed each glass's atoms and volume at 0 K. Springs kept the hot anions from pairing. So fast a quench leaves more disorder than a real glass has, and the composition may really crystallise or unmix.", "cell": "Number 1 of 6. One cell's values scatter about the glass's.", "atoms_in_the_cell": {"Al": 7, "Ga": 9, "In": 24, "O": 60}, "structure": {"method": "A learned potential's quench, last relaxed in r²SCAN+rVV10 by our DFT code.", "cubic_cell_side_angstrom": 10.838, "positions_angstrom": {"Al": [[5.92, 7.51, 8.37], [8.94, 7.2, 2.68], [6.32, 1.98, 1.26], [9.53, 8.61, 9.15], [5.89, 9.85, 5.83], [3.31, 8.59, 9.86], [9.07, 2.2, 3.28]], "Ga": [[2.77, 9.23, 2.14], [3.3, 8.01, 6.69], [3.43, 0.26, 4.86], [0.62, 0.25, 10.24], [5.18, 10.44, 0.73], [8.16, 6.28, 10.48], [2.62, 5.2, 5.11], [4.22, 3.14, 3.6], [7.97, 5.05, 7.61]], "In": [[10.24, 4.55, 1.87], [0.12, 6.88, 7.02], [0.77, 7.64, 0.48], [8.01, 7.41, 5.69], [0.68, 7.77, 3.97], [7.46, 10.59, 8.3], [2.09, 2.62, 7.5], [1.12, 1.16, 2.79], [0.13, 4.87, 9.69], [5.99, 7.92, 2.96], [8.72, 10.02, 1.24], [5.67, 2.85, 8.85], [4.15, 0.02, 8.1], [9.11, 10.38, 4.79], [3.19, 5.47, 9.36], [6.86, 4.78, 2.86], [3.27, 5.8, 1.72], [8.77, 2.2, 10.56], [6.65, 1.99, 5.73], [5.11, 4.94, 6.45], [1.08, 10.16, 7.34], [3.0, 2.49, 10.83], [10.23, 4.46, 4.9], [9.87, 1.78, 7.02]], "O": [[5.24, 6.12, 2.38], [9.55, 8.34, 4.52], [4.08, 9.46, 5.83], [8.42, 5.75, 1.38], [8.77, 4.93, 9.23], [10.3, 6.1, 3.29], [4.88, 4.7, 8.48], [0.78, 1.14, 8.56], [6.03, 9.13, 7.59], [9.32, 8.16, 7.45], [4.61, 1.35, 0.83], [2.98, 4.55, 3.43], [2.1, 9.37, 0.37], [2.73, 9.34, 8.32], [3.72, 4.36, 0.32], [5.6, 3.18, 2.37], [6.55, 8.64, 4.79], [2.04, 10.19, 3.56], [9.71, 0.43, 3.01], [5.34, 0.54, 4.95], [0.2, 3.37, 6.56], [1.22, 6.34, 8.64], [6.84, 0.2, 1.14], [7.62, 6.5, 3.81], [4.69, 9.7, 9.98], [8.67, 3.97, 3.61], [0.95, 5.88, 5.32], [3.18, 3.89, 6.26], [1.46, 8.33, 6.14], [5.9, 1.08, 7.69], [4.13, 7.34, 8.33], [10.62, 0.14, 6.03], [3.05, 7.08, 10.74], [10.33, 8.38, 1.97], [1.86, 3.77, 9.25], [9.22, 5.66, 6.37], [6.76, 2.72, 10.52], [3.83, 6.5, 5.68], [7.75, 8.39, 2.0], [10.83, 2.87, 3.21], [9.79, 7.2, 10.18], [6.69, 6.41, 7.09], [8.07, 2.32, 1.82], [8.22, 9.51, 9.83], [0.22, 9.47, 9.28], [0.95, 5.59, 0.79], [5.58, 3.68, 4.84], [1.6, 1.19, 0.74], [9.88, 0.51, 0.25], [6.69, 7.0, 9.81], [2.27, 7.51, 2.65], [3.71, 1.9, 8.92], [8.57, 1.54, 8.55], [3.05, 1.74, 3.73], [2.68, 0.74, 6.54], [7.58, 10.59, 6.17], [6.97, 3.59, 7.16], [10.31, 3.43, 0.15], [4.6, 9.32, 2.11], [8.63, 1.84, 5.04]]}}, "density": {"method": "The volume that VASP's r²SCAN+rVV10 gave after the learned potential's quench.", "known_error": "It was 4% from the measured density (root mean square) in 45 oxide glasses and dense films.", "g_per_cm3": 5.91}, "thermal_conductivity": {"method": "Calculated by the harmonic theory of Allen and Feldman, in r²SCAN+rVV10 without spin, by our plane-wave PAW DFT code. That relaxed the cell's atoms again at its volume, to 0.003 eV/Å, and found its force constants by perturbation theory, at 500 eV and Γ. They were interpolated to 4×4×4 wavevectors, with the long-ranged forces of the Born charges. A mode's diffusivity sums its couplings to the others by the heat flux, and we gave that sum's delta function a Gaussian's standard deviation of 1.1 meV, which is four spacings of the lower half of the modes. The modes have Bose–Einstein statistics, and the structure is frozen at every temperature. Anharmonicity, the long free paths of sound waves, any electrons' heat and a film's interfaces are left out.", "known_error": "It usually reads low, and it failed its check on films. For about 55 bulk oxide glasses at room temperature, it gave a median 0.8 of the measured value, and 0.65 to 1.1 for eight in ten. About a quarter of those were measured as diffusivities, which we multiplied by our own heat capacities. For 19 oxide and nitride films the median was 0.8 too, but that range was 0.5 to 1.6, and it predicted the changes between one laboratory's films no better than assuming none. In–Zn and In–Ga–Zn oxides read 0.45 to 0.75, and no oxide of Hf or Zr could be checked. Other temperatures are nearly unchecked, and the cold values can be much lower still, as Si₃N₄'s was at 100 K.", "at_300_k_w_per_m_k": 0.769, "along_x_y_and_z_at_300_k_w_per_m_k": [0.813, 0.78, 0.713], "by_temperature_w_per_m_k": {"100 K": 0.432, "150 K": 0.565, "200 K": 0.658, "250 K": 0.723, "300 K": 0.769, "400 K": 0.825, "500 K": 0.856, "600 K": 0.875}}, "dielectric_response": {"method": "Perturbation theory in r²SCAN+rVV10 by our DFT code, on a shifted 2×2×2 mesh, with the ions' part from the harmonic modes at Γ. One soft mode can dominate that part in a cell.", "known_error": "These weren't themselves checked against measurements. In 356 oxide cells both constants were a median 2% above those of a method in VASP, whose static constant erred by about 25% against measured oxides. That one was 1.6 to 1.8 times too high for five of nine films with much La or Zr, and only 0.4 to 0.6 of the four highest measured constants, those of Nb₂O₅, SrTa₂O₆, LaLuO₃ and a bismuth borate.", "electronic_dielectric_constant": 3.97, "static_dielectric_constant": 16.2, "mean_born_charges_e": {"Al": 2.8, "Ga": 2.89, "In": 3.23, "O": -2.05}}, "run_times": ["r²SCAN+rVV10 relaxation, perturbation theory with a field and Allen–Feldman sums in our DFT code (100 atoms): 680 s on 16 vCPUs (AMD EPYC)."]}